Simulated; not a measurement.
{"formula": "RbLiAl2Cl8", "space_group": "R-3", "property": "effective masses", "method": {"name": "r²SCAN+rVV10 without spin–orbit coupling or phonons, as the bare bands' conductivity masses, averaged over each edge's carriers at 300 K", "program": "The DFT code and BoltzTraP2 26.3.1", "known_error": "We have no test on bands as narrow as its holes', whose masses depend strongly on the functional, and whose real carriers often hop as small polarons, while in our tests the electrons' masses of 12 semiconductors were 8% off HSE06's."}, "notes": ["A carrier's mass is the harmonic mean over directions.", "The distance to the next band is the least at one k-point, among the states within 0.1 eV of the edge.", "Coordinates of k are in the reciprocal axes of the conventional cell.", "The remaining notes are on the crystal's structure and ground state.", "The gap of a halide in r²SCAN+rVV10 is typically 25 to 35% too narrow, by our tests."], "values": {"electron_mass_mₑ": 0.44, "electron_masses_by_direction_mₑ": {"in the ab plane": 0.43, "along c": 0.47}, "electron_density_of_states_mass_mₑ": 0.44, "effective_density_of_conduction_states_at_300_K_per_cm3": 7.3e+18, "conduction_bottom_at": "Γ", "distance_to_the_next_conduction_band_eV": 1.05, "hole_mass_mₑ": 8.7, "hole_masses_by_direction_mₑ": {"in the ab plane": 10, "along c": 6.6}, "hole_density_of_states_mass_mₑ": 19, "effective_density_of_valence_states_at_300_K_per_cm3": 2.1e+21, "valence_top_at": "near k = (0.55, −0.36, 0.96)", "distance_to_the_next_valence_band_eV": 0.0}, "structure": {"cell": {"a": 6.226, "c": 26.7}, "sites": [["Rb", "3a", 0, 0, 0], ["Li", "3b", 0, 0, 0.5], ["Al", "6c", 0, 0, 0.2474], ["Cl", "6c", 0, 0, 0.3278], ["Cl", "18f", -0.0023, 0.3282, 0.2235]], "relaxed_in": "r²SCAN+rVV10", "starting_structure": "a calculated one from the Alexandria database"}, "ground_state": {"method": "r²SCAN+rVV10", "program": "dft", "energy_above_hull_meV_per_atom": 0, "magnetic_order": "none"}, "run_times": {"this_property": ["r²SCAN+rVV10 single point with band energies, 5 runs (12 atoms, 32 k-points): from 5 s (bands at 35 k-points) to 18 s (bands at 320 k-points) on 16 vCPUs (Intel Xeon), summing to 52 s.", "r²SCAN+rVV10 single point with band energies, 2 runs (12 atoms, 32 k-points): 6 s (bands at 1 k-point) and 7 s (bands at 3 k-points) on 4 vCPUs (Intel Xeon).", "BoltzTraP2, band interpolation and Boltzmann transport (12 atoms, 8 bands, 536 irreducible k-points): 20 s on 4 vCPUs (Intel Xeon).", "Together these used 16 vCPU-minutes."]}}